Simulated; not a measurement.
{"formula": "Ti2RhPtGa2", "space_group": "P-6m2", "property": "Bader charges", "method": {"name": "r²SCAN, with Bader's analysis of the density", "program": "our DFT code", "known_error": "In our tests on over 100 crystals, our DFT code's and VASP's mean charges of an element differed by 0.01 e in the median, and by about 0.3 e at most, in perchlorates, where our DFT code's match a calculation with all the electrons."}, "notes": ["Sites are numbered by element in the order of the structure's list, and are given only where an element's atoms differ by 0.05 e or more.", "A Bader charge is not an oxidation state: in a salt it's usually smaller, and in an alloy it also counts how the atoms share the space.", "Our own script averages the atoms' charges, and gives any maximum of the density on a bond between two like atoms of a non-metal or metalloid to those atoms.", "Electrons between the atoms, as in an electride, count as an atom's unless the density has a maximum there.", "The values leave out spin–orbit coupling."], "caution": "The crystal's structure or ground state is in some doubt; see the notes after the results.", "values": {"mean_charges_e": {"Ti": 1.34, "Rh": -1.29, "Pt": -1.6, "Ga": 0.11}, "charges_of_unlike_sites_e": {"Ga1": 0.19, "Ga2": 0.02}, "mean_basin_volumes_Å3": {"Ti": 10.3, "Rh": 19.8, "Pt": 22.3, "Ga": 13.5}}, "structure": {"cell": {"a": 4.365, "c": 5.439}, "sites": [["Ti", "2g", 0, 0, 0.2388], ["Rh", "1c", "1/3", "2/3", 0], ["Pt", "1f", "2/3", "1/3", 0.5], ["Ga", "1d", "1/3", "2/3", 0.5], ["Ga", "1e", "2/3", "1/3", 0]], "relaxed_in": "r²SCAN", "starting_structure": "a calculated one from the Open Quantum Materials Database"}, "ground_state": {"method": "r²SCAN", "program": "our DFT code", "energy_above_hull_meV_per_atom": 27, "magnetic_order": "antiferromagnetic"}, "notes_on_the_results": {"notes": ["The remaining notes are on the crystal's structure and ground state.", "Only some starts reach its moments, and DFT often gives such a metal moments that the real one lacks, so this one's may not be real."]}, "run_times": {"this_property": ["Our DFT code, r²SCAN single point with Bader charges (12 atoms, 864 k-points, spin-polarised): 79 s on 16 vCPUs (AMD EPYC)."]}}